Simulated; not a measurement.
{"material": "amorphous Ge₂₅Te₇₅", "family": "selector and phase-change alloys", "design": {"base": "Te", "second": "Ge", "second_percent": 25, "third": null, "third_percent": 0, "fourth": null, "fourth_percent": 0}, "nominal_atomic_percent": {"Ge": 25.0, "Te": 75.0}, "method": "A learned potential (a NEP) cooled 6 melts of about 100 atoms (starting temperature 1200 K) at 0.7 K/ps, under 0.3 GPa, and another, PET-MAD, annealed them. r²SCAN+rVV10 then relaxed each glass's atoms and volume at 0 K. The melts were cooled under a load, which was chosen to bring six trial glasses near their measured densities. So fast a quench leaves more disorder than a real glass has, and the composition may really crystallise or unmix. The cells were relaxed in r²SCAN+rVV10 at one k-point, without spin, first by VASP and then more tightly by our DFT code, which moved a cell's atoms by up to 0.90 Å. The density, the neighbours, the spectrum and HSE06's levels are our DFT code's, of the cells as it left them. The moduli, the formation energy and any dielectric constant are VASP's, of the cells as VASP had left them. A cell counts as relaxed if no force is over 0.15 eV/Å. A learned potential proposes how the ions follow a strain or a field, and directions in which it slides are pinned. That can leave one cell's modulus a fifth too high. The moduli are Voigt's averages, an upper bound. Neighbours are counted within 0.4 Å of the sum of their covalent radii but not across four-membered rings, and their means are over the atoms. The mean bond length averages each kind of bond's median. The formation energy is from the elements' crystals and molecules, whose runs had their own cutoff and k-meshes, with no correction. The electrons' responses are plain r²SCAN's. The spectrum is our DFT code's, of independent electrons on a 2×2×2 mesh, with the empty bands raised by HSE06's shift. Tauc's line is fitted where α is 100,000 to 400,000 per cm. The index is at 1550 nm, from that spectrum alone. The index leaves out the defects' absorption, below the Tauc gap or under 0.25 eV in r²SCAN. A nearly gapless cell's index can be a fifth from the others'. In plain r²SCAN the mean gap of the cells is 0.46 eV at Γ, but 0.31 eV on the spectrum's mesh, so a gap at Γ can overstate a cell's band gap.", "check_against_measurements": {"summary": "Against measurements on chalcogenide films and glasses, this method's mean error, and its root-mean-square error in a change, were: density 3% low and 4% (32 cases, and 1 with no value); Young's modulus 14% low and 20% (32 cases); index 7% high and 11% (18 cases); dielectric constant κ 4% high and 24% (8 cases, and 2 with no value); Tauc gap 22% low and 29% (27 cases). Over amorphous materials of all sorts, they were 1% high and 2% for 50 bond lengths, and 1% high and 13% for 53 coordination numbers. Between like materials the Tauc gap did no better than predicting no change. There were too few cases to judge dielectric constant κ. No formation energy or thermal conductivity was compared. The check didn't have our DFT code's relaxation, spectra and levels, so the errors with those are untested.", "properties": {"density": {"bar": "met", "least_change_taken_as_resolved": "10%"}, "Young's modulus": {"bar": "missed, with an error in a change of 20%, against a bar of 13% and 44% for predicting no change", "least_change_taken_as_resolved": "22%"}, "refractive index": {"bar": "missed, with an error in a change of 11%, against a bar of 3.5% and 22% for predicting no change", "least_change_taken_as_resolved": "13%"}, "mean bond length": {"bar": "missed, with an error in a change of 2.7% among films, against a bar of 2% and 22% for predicting no change", "least_change_taken_as_resolved": "4%"}, "mean coordination number": {"bar": "missed, with an error in a change of 13% (15% among films), against a bar of 10% and 69% for predicting no change", "least_change_taken_as_resolved": "17%"}}, "failed": {"Tauc gap, between like materials": "an error in a change of 29%, against a bar of 9% and 24% for predicting no change"}}, "density_g_per_cm3": {"mean": 5.437, "standard_error": 0.019, "cells": 6}, "youngs_modulus_gpa": null, "refractive_index": {"mean": 4.408, "standard_error": 0.117, "cells": 6}, "static_dielectric_constant": {"mean": 34.051, "standard_error": 5.524, "cells": 2}, "tauc_gap_ev": {"mean": 0.645, "standard_error": 0.039, "cells": 6}, "mean_coordination": {"mean": 2.587, "standard_error": 0.021, "cells": 6}, "mean_bond_length_angstrom": {"mean": 2.697, "standard_error": 0.007, "cells": 6}, "formation_energy_ev_per_atom": {"mean": 0.068, "standard_error": 0.003, "cells": 6}, "reuss_lower_bound_on_youngs_modulus_gpa": null, "neighbours": {"Ge": {"Ge": {"number": 0.133, "median_distance_angstrom": 2.502}, "Te": {"number": 3.58, "median_distance_angstrom": 2.642}}, "Te": {"Ge": {"number": 1.193, "median_distance_angstrom": 2.642}, "Te": {"number": 1.018, "median_distance_angstrom": 2.836}}}, "spectrum": {"note": "Near and below the gap it includes the defect states that so fast a quench leaves. There one cell's transition can dominate, and so coarse a mesh can exaggerate it. Points that those lowest transitions dominate are left out.", "photon_energy_ev": [0.1, 1.1, 1.6, 2.1, 2.6, 3.1, 3.6], "epsilon_2": [0.0, 6.492, 13.595, 16.225, 15.838, 13.771, 11.975]}, "each_cells_hse06_gap_between_levels_at_gamma_ev": [0.807, 0.703, 0.422, 0.825, 0.974, 0.387], "hse06_shift_of_the_spectrum_ev": 0.311, "each_cells_refractive_index": [4.897, 4.382, 4.334, 4.458, 4.061, 4.291], "notes_on_the_results": {"why_null": "Values of youngs_modulus_gpa and reuss_lower_bound_on_youngs_modulus_gpa that aren't known to be sound are left out.", "remarks": ["Cell 2 gave no response to a field. As VASP had left it, its gap in r²SCAN is under 0.25 eV, which is too narrow for a finite field.", "Cell 3 gave no response to a field. As VASP had left it, its gap in r²SCAN is under 0.25 eV, which is too narrow for a finite field.", "HSE06's highest filled and lowest empty levels at Γ may be a defect's.", "HSE06's shift is how much further apart it puts the six levels on each side of the gap, on average, than r²SCAN does.", "Tauc's line is fitted to the cells' mean r²SCAN spectrum of independent electrons, raised by HSE06's shift, where α is 100,000 to 400,000 cm⁻¹.", "The cells that have a spectrum have a mean density of 5.437 g/cm³.", "These cells' mean spectrum absorbs at the index's wavelength (α is about 20,000 cm⁻¹), so that figure is the real part."]}, "run_times": ["melt and quench on a learned NEP in LAMMPS, and an anneal on PET-MAD-S 1.6, 6 runs (100 atoms): 1,110 to 1,408 s each on 4 vCPUs (AMD EPYC).", "r²SCAN+rVV10 relaxation in our DFT code, 6 runs (100 atoms): 181 to 488 s each on 8 vCPUs (AMD EPYC, Intel Xeon).", "r²SCAN optical spectrum and HSE06 levels in our DFT code, 6 runs (100 atoms): 143 to 482 s each on 16 vCPUs (AMD EPYC, Intel Xeon)."]}